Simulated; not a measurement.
{"formula": "In4As3P", "space_group": "Pmm2", "property": "electric field gradients and quadrupole couplings", "method": {"name": "r²SCAN+rVV10", "program": "dft", "known_error": "In our tests on 74 crystals, 83 quadrupole couplings of various elements lay typically 10% from the measured ones, and within 25% four times in five, though small ones can be far off."}, "notes": ["The gradients are for atoms at rest. Vzz is the tensor's principal value of largest size. A coupling is the size of eQVzz/h, for the isotope's tabulated quadrupole moment Q (Stone, IAEA, INDC(NDS)-0833, 2021). A site's number counts its element's sites in the structure's order.", "Spin–orbit coupling is left out, which can move the gradients at and beside In. In our tests it moved some heavy elements' by next to nothing, and Bi's in Bi₂Se₃ by over half."], "caution": "Some of these results are doubtful; see the notes after them.", "structure": {"cell": {"a": 4.264, "b": 8.531, "c": 6.032}, "sites": [["In", "1a", 0, 0, 0], ["In", "1b", 0, 0.5, 0.0153], ["In", "2h", 0.5, 0.2559, 0.4997], ["As", "1c", 0.5, 0, 0.2544], ["As", "2g", 0, 0.2536, 0.7538], ["P", "1d", 0.5, 0.5, 0.2533]], "relaxed_in": "r²SCAN+rVV10", "starting_structure": "a calculated one from the Materials Project"}, "values": {"sites": {"In1": {"Vzz_1e21_V_per_m2": 0.125, "asymmetry": 0.77, "isotope": "115In", "quadrupole_coupling_size_MHz": 2.33, "highest_NQR_line_MHz": 0.369}, "In2": {"Vzz_1e21_V_per_m2": -0.92, "asymmetry": 0.82, "isotope": "115In", "quadrupole_coupling_size_MHz": 17.2, "highest_NQR_line_MHz": 2.7}, "In3": {"Vzz_1e21_V_per_m2": -1.34, "asymmetry": 0.44, "isotope": "115In", "quadrupole_coupling_size_MHz": 25.0, "highest_NQR_line_MHz": 4.1}, "As1": {"Vzz_1e21_V_per_m2": 0.9, "asymmetry": 0.36, "Vzz_axis": "along b", "isotope": "75As", "quadrupole_coupling_size_MHz": 6.75, "highest_NQR_line_MHz": 3.45}, "As2": {"Vzz_1e21_V_per_m2": 0.67, "asymmetry": 0.06, "Vzz_axis": "along c", "isotope": "75As", "quadrupole_coupling_size_MHz": 5.03, "highest_NQR_line_MHz": 2.51}, "P": {"Vzz_1e21_V_per_m2": 0.53, "asymmetry": 0.72}}}, "ground_state": {"method": "r²SCAN+rVV10", "program": "dft", "energy_above_hull_meV_per_atom": 2, "magnetic_order": "none"}, "notes_on_the_results": {"notes": ["By Löwdin's projections, As1's p orbital along the axis of Vzz holds 1.25 electrons, and the two across it 1.26 each on average; As2's p orbital along the axis of Vzz holds 1.25 electrons, and the two across it 1.26 each on average. These counts move charge from anions to cations, so they compare only between sites with like neighbours, and to about 0.03 electron. So small an imbalance says little about the gradient.", "Where the asymmetry is near 1, Vzz's sign and axis say little.", "The remaining notes are on the crystal's structure and ground state.", "In r²SCAN+rVV10, a gap as narrow as this crystal's is often half the real one, or less."]}, "run_times": {"this_property": ["r²SCAN+rVV10 single point with electric field gradients (8 atoms, 180 k-points): 11 s on 4 vCPUs (AMD EPYC).", "r²SCAN+rVV10 single point (8 atoms, 180 k-points): 15 s on 4 vCPUs (AMD EPYC).", "Together these used 1.7 vCPU-minutes."]}}